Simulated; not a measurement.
{"formula": "Sr2MnAlS5", "space_group": "P1", "property": "band gap", "method": {"name": "HSE06, without phonons or spin–orbit coupling", "program": "dft", "known_error": "In our tests on 44 magnetic insulators of 3d metals, HSE06 missed the measured gap, mostly an edge of absorption, by 0.7 eV on average, and was usually too wide."}, "notes": ["Whether the gap is direct is judged in the zone of the magnetic cell, which is twice as large as the crystal's primitive cell and folds its bands.", "The remaining notes are on the crystal's structure and ground state.", "r²SCAN can choose the wrong magnetic order, or give one to a crystal that really has none."], "caution": "The crystal's structure or ground state is in some doubt; see the notes after the results.", "values": {"band_gap_eV": 1.31, "gap_type": "direct", "least_direct_gap_eV": 1.31}, "structure": {"cell": {"a": 7.757, "b": 8.669, "c": 12.789, "alpha": 86.47, "beta": 74.04, "gamma": 77.08}, "sites": [["Sr", "1a", 0, 0, 0], ["Sr", "1a", 0.0532, 0.4961, 0.135], ["Sr", "1a", 0.1859, 0.9649, 0.6352], ["Sr", "1a", 0.3848, 0.4614, 0.4999], ["Sr", "1a", 0.5001, 0.9999, 0.9999], ["Sr", "1a", 0.5531, 0.4966, 0.1352], ["Sr", "1a", 0.6862, 0.9648, 0.6351], ["Sr", "1a", 0.8846, 0.4612, 0.5001], ["Mn", "1a", 0.2762, 0.312, 0.7851], ["Mn", "1a", 0.3168, 0.1492, 0.2851], ["Mn", "1a", 0.7751, 0.312, 0.7868], ["Mn", "1a", 0.816, 0.1492, 0.2867], ["Al", "1a", 0.0778, 0.863, 0.3819], ["Al", "1a", 0.3937, 0.5981, 0.8819], ["Al", "1a", 0.5773, 0.8632, 0.3819], ["Al", "1a", 0.8941, 0.5981, 0.8819], ["S", "1a", 0.0488, 0.7276, 0.5341], ["S", "1a", 0.1019, 0.312, 0.6607], ["S", "1a", 0.1427, 0.1491, 0.1607], ["S", "1a", 0.1882, 0.6154, 0.7791], ["S", "1a", 0.2332, 0.423, 0.3115], ["S", "1a", 0.2973, 0.7334, 0.0341], ["S", "1a", 0.3295, 0.0382, 0.8115], ["S", "1a", 0.3806, 0.8456, 0.2791], ["S", "1a", 0.3962, 0.348, 0.937], ["S", "1a", 0.4546, 0.1133, 0.437], ["S", "1a", 0.5488, 0.7279, 0.5341], ["S", "1a", 0.6022, 0.3115, 0.6599], ["S", "1a", 0.6427, 0.1496, 0.1599], ["S", "1a", 0.6882, 0.6148, 0.7794], ["S", "1a", 0.7333, 0.423, 0.3117], ["S", "1a", 0.7975, 0.7335, 0.0341], ["S", "1a", 0.8294, 0.0381, 0.8117], ["S", "1a", 0.8801, 0.8466, 0.2794], ["S", "1a", 0.8966, 0.3483, 0.9376], ["S", "1a", 0.9556, 0.1129, 0.4375]], "relaxed_in": "r²SCAN", "starting_structure": "a calculated one from the Alexandria database"}, "ground_state": {"method": "r²SCAN", "program": "dft", "energy_above_hull_meV_per_atom": 52, "band_gap_eV": 0.66, "magnetic_order": "antiferromagnetic"}, "notes_on_the_results": {"notes": ["The remaining notes are on the crystal's structure and ground state.", "The crystal's structure is within 0.1 Å of space group Cc.", "The crystal's relaxation began in space group Cmc2_1 with 18 atoms in the primitive cell, and didn't keep that symmetry.", "Against the structure on which the magnetic orders were first compared, the lowest one's relaxation strains the crystal by up to 1.9% and shifts atoms by up to 0.30 Å."]}, "run_times": {"this_property": ["HSE06 single point with band energies (72 atoms, 4 k-points, bands at 2 k-points, spin-polarised): 5.5 min on 32 vCPUs (AMD EPYC)."]}}